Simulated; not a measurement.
{"property": "migration barrier of a dopant or an impurity", "host": "CaF2", "host_structure": "fluorite-type", "guest": "Ga", "defect": "interstitial Ga", "charge": 1, "unpaired_electrons": 0, "choice_of_charge": "A rough first look in r²SCAN tried the charges +3 and +1. This one was taken as the lowest of those over part of the gap. It needn't be the stable one at a given Fermi level.", "definition": "The highest point of the lowest path that was found on which the guest can travel without end in at least one direction, counted from the defect's lowest form (a form is a relaxed local minimum), at a fixed charge and spin. As for diffusion in equilibrium, the path needn't pass through that form, though a guest that starts there has to get out of it first. The guest may take a host atom's site while that atom stays beside it (within 3.3 Å for the lowest form, unless the path has a lower one, and about 4.7 Å on the way, or 0.3 Å more in the larger cell). It leaves out the energy to form the defect, and any trapping at others.", "method": "Plane-wave PAW DFT in our DFT code, on the host's r²SCAN lattice, with the supercell fixed and all atoms free. Forms were relaxed from many starts and joined by climbing-image elastic bands, in r²SCAN at 420 eV, in 81 sites with one mean-value k-point. The search then went on from its low forms and hops in 324 sites with the Γ point. In all it took 112 relaxations and 76 bands in r²SCAN. r²SCAN's barrier is from single points on the deciding structures, at 520 eV with one mean-value k-point. HSE06's adds to each of those the change from r²SCAN to HSE06 in the 81-site cell, where both relaxed the forms and the bands. HSE06 had no search of its own. The barrier has no spin polarisation. Single points at 420 eV, with the searches' k-points, then tested the lowest form and the highest saddle against r²SCAN's triplet and, if that lay under 2.5 eV above, against a start with opposite spins. Warnings about magnetism can come from those. A charged cell has a uniform background, and no correction, which would nearly cancel in a barrier. There is no zero-point, thermal, spin–orbit or added dispersion term.", "known_errors": "Against measured barriers of interstitials, r²SCAN missed 13 in covalent semiconductors, mostly silicon, by 0.11 eV on average (at worst 0.75 too low); 5 of H, Li and He in TiO₂, SnO₂ and In₂O₃ by 0.42 eV on average (at worst 1.15 too low); and 10 loosely measured ones, most in nitrides, by 0.43 eV on average (at worst 1.15 too low). HSE06 did about as well. None was of a halogen or in HfO₂, ZrO₂ or Al₂O₃, and a measured barrier can include trapping or be along a harder direction. The search can miss a lower form or path. A second one, with other random starts and twice the effort, moved 3 of 97 barriers by over 0.1 eV. VASP, on the same structures, came within 0.02 eV of 18 r²SCAN barriers of closed-shell defects in hosts with a gap, on average, and 0.11 at worst.", "migration_barrier_eV": {"r2SCAN": 1.62, "HSE06": 1.7}, "r2SCAN_barrier_is_for_travel": "in all three dimensions", "directions": {"about": "These are r²SCAN's as relaxed, and those by extent count from form A. Directions and planes are in the conventional cell, and stand for their equivalents, which together may span more dimensions than one path does. All but the lowest had a lighter search, and so are upper bounds.", "r2SCAN_barriers_by_extent_of_travel_eV": {"in all three dimensions": 1.62}}, "path": {"about": "Structures and energies here are r²SCAN's as relaxed, before the final single points, and energies count from form A. A letter stands for all of a form's copies by symmetry, and a hop may be taken either way. Up to five of the lowest forms are listed, with those on the path. Other atoms than those named may lie well off their sites.", "forms": {"A": {"r2SCAN_energy_eV": 0.0, "is": "Ga between the sites. Nearest to the guest are 8 F at 2.31 to 2.51 Å."}, "B": {"r2SCAN_energy_eV": 0.43, "is": "Ga 0.5 Å from a site of Ca, with a displaced Ca atom 2.9 Å from it. Nearest to the guest are 4 F at 2.19 Å."}, "C": {"r2SCAN_energy_eV": 1.26, "is": "Ga 0.7 Å from a site of F, with a displaced F atom 1.9 Å from it. Nearest to the guest are 1 F at 1.85 Å and 3 F at 2.23 to 2.24 Å."}, "D": {"r2SCAN_energy_eV": 1.5, "is": "Ga between the sites, with a displaced F atom 3.8 Å from it. Nearest to the guest are 3 F at 1.92 to 2.15 Å."}}, "hops": [{"hop": 1, "between": ["A", "D"], "largest_moves": "F by 2.9 Å, F by 2.8 Å, F by 2.1 Å, F by 1.1 Å and Ga by 0.8 Å", "r2SCAN_energies_along_it_eV": [0.0, 0.14, 0.38, 0.9, 1.33, 1.56, 1.59, 1.61, 1.56, 1.5]}, {"hop": 2, "between": ["D", "C"], "largest_moves": "F by 1.8 Å, Ga by 1.2 Å and F by 1.1 Å", "r2SCAN_energies_along_it_eV": [1.5, 1.52, 1.57, 1.62, 1.62, 1.59, 1.39, 1.26], "is_the_highest": true}, {"hop": 3, "between": ["C", "C"], "largest_moves": "F by 2.1 Å, F by 2.1 Å and Ga by 1.2 Å", "r2SCAN_energies_along_it_eV": [1.26, 1.34, 1.53, 1.56, 1.55, 1.43, 1.31, 1.26]}], "a_sequence_of_hops_that_repeats": [1, 2, 3, 2, 1], "at_the_highest_saddle": "Nearest to the guest are 1 F at 1.86 Å and 3 F at 2.14 to 2.32 Å."}, "r2SCAN_as_relaxed_by_sites_in_the_supercell_eV": {"81": 1.86, "324": 1.62, "81, for the larger cell's form and saddle": 1.86}, "structures": {"about": "The cells are the host's r²SCAN ones. The atoms are those within 4.5 Å of the guest, in Å from it, as r²SCAN relaxed them. The saddle needn't lie beside the lowest form.", "space_group": "Fm-3m (225)", "conventional_cell_ang": [[5.439, 0.0, 0.0], [0.0, 5.439, 0.0], [0.0, 0.0, 5.439]], "supercell_ang": [[0.0, 0.0, 16.316], [16.316, 0.0, 0.0], [0.0, 16.316, 0.0]], "lowest_form": ["Ga 0.00 0.00 0.00", "F 1.33 -1.34 1.33", "F 1.35 1.41 1.34", "F -1.41 -1.36 1.35", "F 1.36 -1.36 -1.42", "F -1.42 1.43 1.36", "F 1.38 1.43 -1.44", "F -1.44 -1.38 -1.44", "F -1.45 1.45 -1.45", "Ca -0.05 0.05 2.90", "Ca 2.90 0.05 -0.07", "Ca -0.05 -2.91 -0.07", "Ca -0.05 2.93 -0.07", "Ca -2.94 0.04 -0.07", "Ca -0.05 0.05 -2.94", "F 1.33 -1.33 4.06", "F 4.06 -1.33 1.31", "F 1.32 -4.07 1.31"], "highest_saddle": ["Ga 0.00 0.00 0.00", "F 1.01 0.95 -1.24", "F -0.87 1.90 0.46", "F 1.97 -0.84 0.65", "F -0.80 -0.92 -1.97", "Ca 0.85 0.63 2.53", "Ca -2.51 0.70 -0.95", "F 1.82 1.88 1.00", "Ca 0.79 -2.55 -0.92", "F -1.03 1.81 -2.27", "F 2.00 -1.07 -2.16", "Ca 0.71 3.31 -0.73", "F -0.69 -0.83 3.29", "F -3.33 -0.80 0.57", "Ca 3.39 0.57 -0.76", "F -0.70 -3.42 0.58", "Ca 0.52 0.44 -3.48", "Ca -2.12 -2.23 2.01", "F -0.70 1.95 3.37", "F 2.71 2.60 -1.43", "F -3.56 1.95 0.58", "F 2.11 -0.87 3.47", "F 2.05 -3.60 0.59", "F -3.54 -0.82 -2.20", "F -0.70 -3.63 -2.18", "Ca -2.11 3.29 1.97"]}, "warnings_in_any_run_including_those_set_aside": {"cutoff_below_recommended": "The cutoff of 420 eV is below the recommended 500 eV.", "neb_end_point": "The last end point is at least 1.258 eV higher than another geometry on the same side of the energy maximum, so the barrier from this end point is underestimated."}, "run_times": ["a first look at one charge, with several r²SCAN relaxations side by side, in our DFT code (82 atoms): 138 s on 16 vCPUs (AMD EPYC).", "a stretch of the search, which is many r²SCAN relaxations and elastic bands, in our DFT code, 3 runs (82 to 325 atoms): 5,015 to 6,524 s each on 16 vCPUs (AMD EPYC).", "r²SCAN single point, in our DFT code, 2 runs (82 atoms): 19 to 38 s each on 16 vCPUs (AMD EPYC).", "r²SCAN single point, at the higher cutoff and on the finer mesh, in our DFT code, 6 runs (325 atoms): 160 to 199 s each on 16 vCPUs (AMD EPYC).", "relaxations in r²SCAN and then in HSE06, in our DFT code (82 atoms): 60 s on 16 vCPUs (AMD EPYC).", "elastic bands in r²SCAN and then in HSE06, with their ends' relaxations, in our DFT code, 5 runs (82 atoms): 314 to 516 s each on 16 vCPUs (AMD EPYC).", "HSE06 single point, in our DFT code (82 atoms): 58 s on 16 vCPUs (AMD EPYC).", "r²SCAN single points that test a closed shell against spin-polarised states, in our DFT code, 3 runs (82 to 325 atoms): 70 to 589 s each on 16 vCPUs (AMD EPYC)."]}